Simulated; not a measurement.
{"step": "CH3C(CH)CH2* → CH3C(CH)CH* + H*", "face": "ε-TaN(10-11)", "about": "Part of a network of reactions for the thermal atomic layer deposition of TaN on itself. The slab was cut from the crystal at rev-vdW-DF2's lattice (a = 5.210, c = 2.913 Å), and is 9.2 Å thick, with its lowest 58% of atoms held and N outermost. In rev-vdW-DF2 it had the lowest surface energy of 12 endings with the film's own formula, of 4 low-index faces that aren't polar, each in its smallest cell. In rev-vdW-DF2's tests of this slab with Cl, CO and an adatom, a finer k-mesh than the energies' moved an energy of adsorption by up to 0.02 eV (0.7%), a wider cell (where the site was the same) by 0.006 eV (0.3%), and more held layers by 0.03 eV (1.1%), where the percentages are of those energies' mean size. Vibrations are taken on a rigid slab, so by the reduced mass the stretch of a bond to one of its N, other than H's, can be a quarter or more too low. The film is taken to be this form of the crystal, though it may grow in another, or be amorphous.", "method": "Plane-wave PAW DFT in our DFT code. rev-vdW-DF2 made the structures and vibrations, from starts that learned potentials proposed, and r²SCAN+rVV10, optB88-vdW and RPBE are single points on those structures. optB88-vdW is close kin to rev-vdW-DF2, so their agreement shows little, and RPBE has no dispersion, so it binds large fragments too weakly. A star marks what is adsorbed. Each fragment is alone in its cell on a clean face, where a film that grows is crowded and rough. Energies are electronic, with no zero-point energy unless they say so. The slab is Ta48N48, with its lowest 56 atoms held, in a cell of 1.12 nm² by 27.5 Å, with a dipole correction. Its k-mesh is 2×2 shifted for structures and 3×3 shifted for energies, which are extrapolated from a Gaussian smearing of 0.2 eV. Each energy had a search for lower electronic states. rev-vdW-DF2's also tested for a magnet, and the other methods have spin only where it found one. Wavenumbers are with the slab held still, so by the reduced mass the stretch of a bond to one of its atoms is too low, by up to about half where that atom is much the lighter. Reactants and products are each at their lowest found, and apart, from runs that aren't among those timed here. Atoms count as bonded within 1.22 times the sum of their covalent radii plus 0.1 Å, and hollows of different stacking aren't told apart.", "search": "The learned potential PET-MAD began 18 scans and 40 guesses with the bonds half made, and refined the lowest, which it also tried at 24 other places. Another learned potential climbed from 32 copies of the lowest tops. DFT tried 4 of the lowest paths, and a lower one may exist. Moves between sites and conformers are taken to be faster than the step. One calculator jumped between all these structures, which is the likely cause of any warning on its trajectory's energy.", "known_errors": ["Against 15 barriers of small molecules on Ru, Rh, Ir and NiAl, derived from measurements (three are those of functionals that match molecular beams, one of them RPBE), the mean absolute error was 0.41 eV (46% of the mean size) in rev-vdW-DF2, 0.50 (55%) in r²SCAN+rVV10, 0.35 (39%) in optB88-vdW and 0.16 (18%) in RPBE. On average rev-vdW-DF2 put the 7 from the gas 0.56 eV (77%) too low, the 5 splittings on the surface 0.29 eV (31%) too low and the 3 recombinations 0.28 eV (22%) too high. In rev-vdW-DF2, 29 differences between them of over 0.2 eV (0.87 on average) were 58% off, and 86% had the right sign. So rev-vdW-DF2 missed our pass mark (0.2 eV and 25%, with differences under 50% off and 85% right in sign). RPBE met it. Trends between faces are barely tested. No measured case had a halogen, a precursor or a large ligand, or was on Mo or a silicide.", "A random 162 steps were searched again on PET-MAD alone, about three times as hard and from another seed. In rev-vdW-DF2 its top was over 0.1 eV lower (about 14% of a typical barrier) in 24, and that much higher in 11. Only 10 of the lower ones were converged saddles that lead to the products, and those were at most 0.5 eV lower.", "As a test of the program alone, VASP made r²SCAN+rVV10 single points on the same structures for 1099 steps of smaller fragments without spin. Its barriers differed from our DFT code's by a mean 0.004 eV (0.6% of their mean size), and by at most 0.03."], "outcome": "The top is a saddle that was converged on DFT's forces, with a negative curvature along its mode. DFT relaxations from its two sides gave the structures before and after it. Those could stop at 0.05 eV/Å, so either may be a shelf and no true minimum.", "top_above_the_reactants_eV": {"rev-vdW-DF2": 0.57, "r²SCAN+rVV10": 0.68, "optB88-vdW": 0.61, "RPBE": 0.48, "range": "0.20 eV, 34% of their mean size (0.11 eV without RPBE)"}, "reaction_energy_eV": {"rev-vdW-DF2": -0.62, "r²SCAN+rVV10": -0.56, "optB88-vdW": -0.65, "RPBE": -0.72, "range": "0.16 eV, 25% of their mean size (0.09 eV without RPBE)", "signs": "agree"}, "rates": {"about": "By transition-state theory, at kT/h over the highest in free energy of the top and the two sides, with no tunnelling, diffusion or count of equivalent paths. Where two fragments meet, a constant is per site, and is to be multiplied by both coverages. The adsorbate's atoms vibrate harmonically on a rigid slab, with imaginary modes and those under 50 cm⁻¹ raised to that, which understates the entropy of what is loosely bound.", "°C": [200, 300, 400], "forward": {"rev-vdW-DF2_zero_point_change_to_the_top_eV": -0.06, "rev-vdW-DF2_prefactor_over_the_top_at_300_°C_per_s": "1.6e+13", "log10_rate_constant_per_s": {"rev-vdW-DF2": [7.8, 8.8, 9.5], "r²SCAN+rVV10": [6.7, 7.8, 8.7], "optB88-vdW": [7.4, 8.5, 9.2], "RPBE": [8.7, 9.5, 10.1], "range": [2.0, 1.7, 1.4], "range_without_RPBE": [1.1, 1.0, 0.8]}}, "backward": {"rev-vdW-DF2_zero_point_change_to_the_top_eV": -0.03, "rev-vdW-DF2_prefactor_over_the_top_at_300_°C_per_s": "5.1e+12", "log10_rate_constant_per_s": {"rev-vdW-DF2": [0.3, 2.5, 4.0], "r²SCAN+rVV10": [-0.2, 2.1, 3.7], "optB88-vdW": [-0.4, 1.9, 3.5], "RPBE": [0.2, 2.4, 4.0], "range": [0.7, 0.6, 0.5], "range_without_RPBE": [0.7, 0.6, 0.5]}}}, "in_rev-vdW-DF2": {"apart": {"CH3C(CH)CH2*": "C to 3 Ta; H to 1 Ta; C to 2 Ta; C to 1 Ta", "CH3C(CH)CH*": "C to 2 Ta (×2); C to 1 Ta", "H*": "H to 2 Ta"}, "along_the_path": {"before": {"eV_against_the_top_on_the_structures_mesh": -0.56, "parting_C4–H5_Å": 1.11, "bonded": "C to 2 Ta (×2); C to 1 Ta; H to 1 Ta"}, "top": {"eV_against_the_top_on_the_structures_mesh": 0.0, "parting_C4–H5_Å": 1.5, "bonded": "C to 2 Ta (×2); C to 1 Ta; H to 1 Ta"}, "after": {"eV_against_the_top_on_the_structures_mesh": -0.63, "parting_C4–H5_Å": 2.33, "bonded": "C to 2 Ta (×2); C to 1 Ta; H to 3 Ta"}}, "at_the_top": {"bonds_to_the_slab_Å": {"C1–Ta(s)": [2.26, 2.35], "C3–Ta(s)": [2.42], "C4–Ta(s)": [2.24, 2.33], "H5–Ta(s)": [1.9]}, "own_bonds_Å": {"C1–C3": 1.4, "C3–C4": 1.42, "C3–C7": 1.51}, "bader_charge_e": -1.32, "bader_charges_e": {"C1": -0.58, "C3": -0.1, "C4": -0.57, "C7": 0.03}, "work_function_eV": {"clean": 4.28, "with_it": 4.04}, "d_band_centre_of_the_bonded_atoms_when_clean_eV": 0.94, "largest_move_of_a_slab_atom_Å": 0.18, "wavenumbers_cm-1": "1127i 84 114 157 260 293 345 368 557 563 643 802 841 908 991 1012 1056 1099 1131 1345 1353 1384 1427 1446 1542 2936 2984 2992 3028 3053", "structure_Å": "C1 0.00 0.00 1.02; H2 -0.82 0.46 1.58; C3 1.25 -0.09 1.65; C4 2.30 -0.57 0.82; H5 1.49 -1.73 0.30; H6 3.29 -0.60 1.29; C7 1.54 0.44 3.03; H8 0.64 0.86 3.49; H9 1.91 -0.38 3.67; H10 2.32 1.21 3.01; Ta(s) -0.80 -1.36 -0.72; Ta(s) 1.31 1.11 -0.45; Ta(s) 2.63 -1.48 -1.20"}}, "run_times": ["a search for a fragment's poses with the learned potential PET-MAD (106 atoms): 550 s on 16 vCPUs (AMD EPYC).", "a search for a step's saddles with the learned potential PET-MAD (106 atoms): 1,274 s on 16 vCPUs (AMD EPYC).", "rev-vdW-DF2 search for a saddle and its ends in our DFT code, with the learned potential PET-MAD choosing the steps, 2 runs (106 atoms): 626 to 2,313 s each on 16 vCPUs (AMD EPYC, Intel Xeon).", "rev-vdW-DF2 relaxation of a slab in our DFT code (96 atoms): 72 s on 16 vCPUs (AMD EPYC).", "rev-vdW-DF2 single point on a slab in our DFT code, with a search for lower electronic states, 3 runs (96 to 106 atoms): 88 to 2,675 s each on 16 vCPUs (AMD EPYC, Intel Xeon).", "r²SCAN+rVV10 single point on a slab in our DFT code, with a search for lower electronic states, 2 runs (96 to 106 atoms): 262 to 280 s each on 16 vCPUs (AMD EPYC).", "optB88-vdW single point on a slab in our DFT code, with a search for lower electronic states, 2 runs (96 to 106 atoms): 116 to 127 s each on 16 vCPUs (AMD EPYC, Intel Xeon).", "RPBE single point on a slab in our DFT code, with a search for lower electronic states, 2 runs (96 to 106 atoms): 98 to 103 s each on 16 vCPUs (AMD EPYC, Intel Xeon).", "searches for saddles and their ends with a learned potential, and not DFT (106 atoms): 8 s on one shared H100.", "rev-vdW-DF2 force constants of an adsorbate by finite differences in our DFT code, 2 runs (106 atoms): 904 to 2,463 s each on 16 vCPUs (AMD EPYC, Intel Xeon)."]}